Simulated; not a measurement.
{"formula": "SrTe3O8", "space_group": "P4_2/m", "property": "band gap under pressure", "method": {"name": "r²SCAN, from cells of slightly less and more volume with the shape and atoms relaxed, at 0 K", "program": "dft", "known_error": "In our tests of r²SCAN on nine mostly stiff crystals without moments, the gap's dE/d ln V was on average 1.0 eV from the measured one and its dE/dP 7 meV per GPa, though a soft crystal's error per GPa can be many times that."}, "notes": ["The slopes leave out spin–orbit coupling, which can change them.", "The remaining notes are on the crystal's structure and ground state.", "The gap in r²SCAN is typically 20 to 30% too narrow, by our tests."], "values": {"gap_slope_with_pressure_meV_per_GPa": 44.4, "gap_slope_with_log_volume_eV": -4.16, "least_direct_gap_slope_with_log_volume_eV": -4.41, "hydrostatic_bulk_modulus_GPa": 93.5}, "structure": {"cell": {"a": 6.87, "c": 6.776}, "sites": [["Sr", "2e", 0, 0, 0.25], ["Te", "2c", 0, 0.5, 0], ["Te", "4j", 0.436, 0.2169, 0], ["O", "4j", 0.119, 0.2453, 0], ["O", "4j", 0.3231, 0.9541, 0], ["O", "8k", 0.1852, 0.5901, 0.1947]], "relaxed_in": "r²SCAN", "starting_structure": "a measured one from the Crystallography Open Database"}, "ground_state": {"method": "r²SCAN", "program": "dft", "energy_above_hull_meV_per_atom": 0, "band_gap_eV": 2.98, "band_gap_with_spin_orbit_eV": 2.95, "magnetic_order": "none"}, "notes_on_the_results": {"notes": ["With 2% less and more volume (steps of 0.02 in ln V), and the shape and atoms relaxed, the pressure changes by +1.97 and −1.78 GPa, which is a bulk modulus of 93.5 GPa. Each 1% of volume changes a by 0.41% and c by 0.18%.", "The r²SCAN gap changes by +82 meV when squeezed and by −84 meV when stretched, so dE/d ln V is −4.16 eV and dE/dP is 44.4 meV per GPa.", "The least direct gap changes by +88 meV when squeezed and by −89 meV when stretched, so its dE/d ln V is −4.41 eV and its dE/dP is 47.2 meV per GPa."]}, "run_times": {"this_property": ["r²SCAN relaxation in a fixed cell, 5 runs (24 atoms, 128 k-points): from 12 s (3 steps) to 27 s (7 steps) on 16 vCPUs (AMD EPYC), summing to 89 s.", "r²SCAN single point with band energies, 3 runs (24 atoms, 36 k-points, bands at 32 k-points): 8 to 10 s each on 16 vCPUs (AMD EPYC), summing to 27 s.", "Together these used 31 vCPU-minutes."]}}